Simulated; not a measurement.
{"fragment": "N(CH3)2", "formula": "C2H6N", "face": "W(110)", "about": "Part of a network of reactions for the thermal atomic layer deposition of W on itself. The slab was cut from the crystal at rev-vdW-DF2's lattice (a = 3.172 Å), and is 6.7 Å thick, with its lowest 50% of atoms held. In rev-vdW-DF2's tests of this slab with Cl, CO and an adatom, a finer k-mesh than the energies' moved an energy of adsorption by up to 0.04 eV (2.1%), a wider cell (where the site was the same) by 0.010 eV (0.5%), and more held layers by 0.02 eV (0.8%), where the percentages are of those energies' mean size.", "method": "Plane-wave PAW DFT. rev-vdW-DF2 made the structures and vibrations, from starts that learned potentials proposed, and r²SCAN+rVV10, optB88-vdW and RPBE are single points on those structures. optB88-vdW is close kin to rev-vdW-DF2, so their agreement shows little, and RPBE has no dispersion, so it binds large fragments too weakly. A star marks what is adsorbed. Each fragment is alone in its cell on a clean face, where a film that grows is crowded and rough. Energies are electronic, with no zero-point energy unless they say so. The slab is W64, with its lowest 32 atoms held, in a cell of 1.14 nm² by 25 Å, with a dipole correction. Its k-mesh is 3×3 for structures and 3×3 for energies, which are extrapolated from a Gaussian smearing of 0.2 eV. Each energy had a search for lower electronic states. rev-vdW-DF2's also tested for a magnet, and the other methods have spin only where it found one. Free molecules and solids were relaxed in rev-vdW-DF2 too, in cells and meshes of their own, and each method has one cutoff for them and the slab. Atoms count as bonded within 1.22 times the sum of their covalent radii plus 0.1 Å, and hollows of different stacking aren't told apart. Wavenumbers are with the slab held still, so by the reduced mass the stretch of a bond to one of its atoms is too low, by up to about half where that atom is much the lighter.", "search": "The learned potential PET-MAD relaxed 112 starts, which were made by docking it at random sites. It then tried 64 changes to the lowest. Another learned potential relaxed 144 more starts. DFT relaxed 3 of the proposed structures.", "known_errors": ["Against 9 binding energies of H, O and small molecules on Ru, Rh and Ir, derived from measurements, the mean absolute error was 0.33 eV (29% of the mean size) in rev-vdW-DF2, 0.49 (43%) in r²SCAN+rVV10, 0.33 (29%) in optB88-vdW and 0.29 (25%) in RPBE. In rev-vdW-DF2, all of them were too strong. RPBE's error is mostly that of NH₃ and two alkanes, which it binds too weakly or not at all. In rev-vdW-DF2, 7 differences between them of over 0.2 eV (0.61 on average) were 25% off, and 100% had the right sign. So rev-vdW-DF2 missed our pass mark (0.2 eV and 25%, with differences under 50% off and 85% right in sign). Trends between faces are barely tested. No measured case had a halogen, a precursor or a large ligand, or was on Mo or a compound.", "A random 75 early fragments were searched again, about three times as hard and from another seed. In rev-vdW-DF2 that found a state over 0.1 eV lower (3% of a mean formation energy) in 6 of them, by at most 0.8 eV. The larger ones among them had had about 50 to 65 starts on PET-MAD, where later ones have 112."], "first_starts_that_became_something_else_on_PET-MAD": {"CH3NCH* + 2 H*": 7}, "formation_energy_eV": {"reaction": "2 CH4(g) + NH3(g) → N(CH3)2* + 2.5 H2(g)", "rev-vdW-DF2": 0.48, "r²SCAN+rVV10": 0.57, "optB88-vdW": 0.46, "RPBE": 1.77, "range": "1.31 eV, 160% of their mean size (0.11 eV without RPBE)", "signs": "agree"}, "in_rev-vdW-DF2": {"bonded": "N to 2 W", "bonds_to_the_slab_Å": {"N5–W(s)": [2.21, 2.21]}, "own_bonds_Å": {"C1–H2": 1.1, "C1–H3": 1.11, "C1–H4": 1.1, "C1–N5": 1.48, "N5–C6": 1.48, "C6–H7": 1.11, "C6–H8": 1.1, "C6–H9": 1.1}, "bader_charge_e": -0.52, "bader_charges_e": {"C1": 0.31, "H2": 0.02, "H3": -0.04, "H4": 0.02, "N5": -1.11, "C6": 0.31, "H7": -0.05, "H8": 0.02, "H9": 0.02}, "work_function_eV": {"clean": 5.02, "with_it": 4.37}, "d_band_centre_of_the_bonded_atoms_when_clean_eV": 0.0, "largest_move_of_a_slab_atom_Å": 0.1, "wavenumbers_cm-1": "86 124 155 179 211 286 307 387 506 886 985 1046 1067 1096 1151 1336 1354 1382 1412 1424 1434 2780 2794 2907 2911 2957 2959", "poses_and_their_eV_above_it_on_the_structures_mesh": [["N to 2 W", 0.0], ["N to 1 W", 0.38], ["H to 1 W (×2); N to 2 W", 0.51]], "structure_Å": "C1 0.00 0.00 2.74; H2 0.92 -0.06 3.36; H3 -0.06 -0.96 2.19; H4 -0.88 0.06 3.41; N5 0.04 1.17 1.83; C6 0.09 2.34 2.73; H7 0.15 3.30 2.17; H8 -0.82 2.41 3.34; H9 0.98 2.29 3.39; W(s) -1.32 1.19 0.09; W(s) 1.40 1.12 0.09"}, "run_times": ["a search for a fragment's poses with the learned potential PET-MAD (73 atoms): 294 s on 16 vCPUs (AMD EPYC).", "relaxations with a learned potential, and not DFT (73 atoms): 31 s on one shared H100.", "rev-vdW-DF2 relaxation of a slab, 4 runs (64 to 73 atoms): 78 to 966 s each on 16 vCPUs (AMD EPYC, Intel Xeon).", "rev-vdW-DF2 single point on a slab, with a search for lower electronic states, 3 runs (64 to 73 atoms): 122 to 425 s each on 16 vCPUs (AMD EPYC, Intel Xeon).", "r²SCAN+rVV10 single point on a slab, with a search for lower electronic states, 2 runs (64 to 73 atoms): 151 to 222 s each on 16 vCPUs (AMD EPYC).", "optB88-vdW single point on a slab, with a search for lower electronic states, 2 runs (64 to 73 atoms): 45 to 116 s each on 16 vCPUs (AMD EPYC, Intel Xeon).", "RPBE single point on a slab, with a search for lower electronic states, 2 runs (64 to 73 atoms): 29 to 54 s each on 16 vCPUs (AMD EPYC).", "rev-vdW-DF2 force constants of an adsorbate by finite differences in the DFT code, 2 runs (73 atoms): 686 to 835 s each on 16 vCPUs (AMD EPYC)."]}